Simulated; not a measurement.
{"molecule": "CuCl(thf)", "what": "The cross section and rate for the ionisation of chloro(tetrahydrofuran)copper by electrons, with its polarisability, in the gas", "formula": "C4H8ClCuO", "ligands": {"thf": "tetrahydrofuran"}, "about": "Each species is calculated as one molecule in vacuum, in its lowest form found. Molecules are chosen to fill series, and some have never been made.", "series": ["The ions of Cu(thf)X, in the gas", "The ions of CuClL (L neutral), in the gas"], "method": {"structure": "The lowest form found of the neutral, a singlet, from starts that the learned potential OrbMol-v2 proposed. It was relaxed in ωB97X-D3(BJ), in PySCF.", "cross_section": "The binary-encounter-Bethe (BEB) model of Kim and Rudd (Phys. Rev. A 50, 3954), a formula with no fitted constant, on the binding and kinetic energies of Hartree–Fock orbitals from PySCF 2.15.1. Those are in def2-TZVP. The level with the largest share (76%) of the orbital that ωB97X-D3(BJ)'s ion lacks is moved to ωB97M-V's vertical ionisation energy, as is any that lies above that, and the others keep Hartree–Fock's energies, which are often too deep. The rates depend strongly on those levels, so they're rougher than the peak. It's the total over all the ions that a collision gives, but leaves out excitation followed by autoionisation. Orbitals of like energies are listed together. Atoms beyond Ne have that basis uncontracted, and SBKJC core potentials, after Huo and Kim (Chem. Phys. Lett. 319, 576). Ionisation from those cores is left out.", "on_G₀W₀'s_levels": "The same sum, on ωB97X-D3(BJ)'s orbitals in that basis, with their binding energies from PySCF's G₀W₀ (density-fitted, by analytic continuation), and with no level moved. Each estimates a band of the photoelectron spectrum, without spin–orbit coupling, though beyond about 20 eV a real band often breaks up into satellites. Levels that DFT puts deeper than 40 eV only keep DFT's energies, and are marked so. A level's make-up is Löwdin's, in the free atoms' orbitals.", "dipole_and_polarisability": "ωB97M-V without its VV10 term, in PySCF, with all electrons in x2c-TZVPPall and diffuse functions. The polarisability is the electronic part alone, from the dipole in small static fields."}, "checks_against_measurements": ["On 1 measured peak cross section of a transition metal's compound, BEB on Hartree–Fock's levels is off by 0.30 Å² (2.0%), but that is too few to judge. BEB on G₀W₀'s levels is off by 9.7%.", "The rates, and the cross sections away from the peak, aren't checked.", "On 23 measured first photoelectron bands of transition metals' compounds (mostly closed shells), G₀W₀ is off by a mean of 0.25 eV (2.6%) and at most 0.7 eV, which passes the limit of 5% that was set beforehand. Their deeper levels aren't checked.", "On 16 measured polarisabilities (of hydrides, halides, three metallocenes and OsO4), ωB97M-V is off by a mean of 0.31 Å³ (3.6%), which passes the limit of 6% that was set beforehand, as do its trends. It had no case like this one, so this counts as unchecked."], "doubts": ["Some of these results are doubtful; see the notes after them."], "vertical_ionisation_energy_eV": {"ωB97M-V": 8.7, "PBE0-D3(BJ)": 8.49, "r²SCAN-D4": 8.31, "B2GP-PLYP-D3(BJ)": 9.43, "CCSD(T)": 9.02}, "Hartree–Fock_orbitals_[binding_eV,kinetic_eV,electrons]": [[9.7, 43.5, 4, "moved to the ionisation energy"], [10.1, 91.8, 2], [12.4, 134.8, 2], [13.0, 144.6, 2], [13.2, 254.5, 4], [13.5, 230.0, 2], [13.8, 32.8, 2], [14.0, 149.9, 2], [14.4, 40.0, 2], [14.7, 39.7, 2], [15.6, 58.8, 2], [16.4, 38.0, 2], [17.2, 36.5, 2], [18.1, 38.6, 2], [19.9, 33.1, 2], [20.1, 38.9, 2], [23.1, 38.4, 2], [23.7, 41.1, 2], [26.3, 15.9, 2], [28.3, 40.0, 2], [29.9, 40.2, 2], [39.3, 66.6, 2], [91.7, 137.2, 6], [140.4, 72.1, 2], [307.3, 436.0, 8], [561.4, 794.4, 2]], "BEB_cross_section_Å²": {"10 eV": 0.397, "12 eV": 1.13, "15 eV": 2.42, "20 eV": 5.36, "30 eV": 10.3, "50 eV": 15.1, "70 eV": 16.6, "100 eV": 16.7, "200 eV": 14.2, "500 eV": 9.0, "1000 eV": 5.66}, "its_peak": {"eV": 87, "Å²": 16.8}, "BEB_rate_coefficient_for_Maxwellian_electrons_m³_per_s": {"kT = 2 eV": {"value": 5.6e-16, "with_the_methods'_highest_and_lowest_ionisation_energies": [3.9e-16, 7e-16]}, "kT = 3 eV": {"value": 3.7e-15, "with_the_methods'_highest_and_lowest_ionisation_energies": [2.9e-15, 4.3e-15]}, "kT = 5 eV": {"value": 2.1e-14, "with_the_methods'_highest_and_lowest_ionisation_energies": [1.9e-14, 2.3e-14]}, "kT = 10 eV": {"value": 1.1e-13, "with_the_methods'_highest_and_lowest_ionisation_energies": [1e-13, 1.1e-13]}}, "on_G₀W₀'s_levels": {"G₀W₀_levels_[binding_eV,kinetic_eV,electrons,make-up]": [[8.7, 161.0, 2, "57% Cu 3d, 21% Cl 3p"], [8.8, 106.9, 4, "68% Cl 3p, 30% Cu 3d"], [9.7, 258.7, 4, "100% Cu 3d"], [10.4, 151.2, 2, "55% Cu 3d, 33% Cl 3p"], [10.5, 177.9, 2, "70% Cu 3d, 29% Cl 3p"], [11.0, 81.8, 2, "63% Cl 3p, 25% Cu 3d"], [12.2, 72.5, 2, "46% O 2p, 20% H 1s"], [13.2, 31.1, 2, "51% C 2p, 48% H 1s"], [13.7, 38.0, 4, "78% C 2p"], [14.3, 53.2, 2, "43% C 2p, 33% O 2p"], [15.5, 36.4, 2, "53% C 2p, 30% H 1s"], [15.9, 35.4, 2, "52% C 2p, 23% H 1s"], [17.0, 39.5, 2, "47% C 2p, 24% H 1s"], [18.2, 31.1, 2, "56% C 2p"], [18.5, 36.9, 2, "41% C 2p, 29% O 2p"], [20.9, 40.0, 2, "31% C 2p, 29% C 2s"], [21.4, 41.9, 2, "32% C 2s, 27% C 2p"], [22.3, 16.0, 2, "93% Cl 3s"], [25.1, 41.5, 2, "52% C 2s, 21% H 1s"], [26.1, 41.6, 2, "54% C 2s"], [33.6, 66.6, 2, "58% O 2s"], [78.4, 137.0, 6, "100% Cu 3p", "DFT's"], [122.2, 71.9, 2, "100% Cu 3s", "DFT's"], [281.3, 435.5, 8, "99% C 1s", "DFT's"], [525.1, 793.8, 2, "100% O 1s", "DFT's"]], "BEB_cross_section_Å²": {"10 eV": 0.251, "12 eV": 0.942, "15 eV": 2.48, "20 eV": 5.81, "30 eV": 11.4, "50 eV": 16.7, "70 eV": 18.4, "100 eV": 18.7, "200 eV": 16.1, "500 eV": 10.2, "1000 eV": 6.46}, "its_peak": {"eV": 90, "Å²": 18.7}, "BEB_rate_coefficient_for_Maxwellian_electrons_m³_per_s": {"kT = 2 eV": 4.9e-16, "kT = 3 eV": 3.6e-15, "kT = 5 eV": 2.2e-14, "kT = 10 eV": 1.2e-13}, "agreement": "Its first level, at 8.68 eV, is 1% below ωB97M-V's vertical ionisation energy without its spin–orbit shift. Its peak is 11% above that on Hartree–Fock's levels, and its rate at kT = 3 eV is 3% below theirs."}, "in_ωB97M-V": {"dipole_moment_D": 9.67, "mean_polarisability_Å³": 13.3}, "atoms_in_ωB97X-D3(BJ)_Å": "Cu 0.000 0.000 0.000; Cl 0.506 -0.299 2.001; C -1.209 1.352 -3.804; C -0.441 0.070 -4.208; C 0.256 -0.383 -2.918; O -0.460 0.287 -1.861; C -0.790 1.599 -2.355; H -0.964 2.212 -4.443; H -2.294 1.189 -3.863; H 0.294 0.256 -5.003; H -1.134 -0.702 -4.570; H 0.197 -1.461 -2.720; H 1.313 -0.066 -2.885; H -1.580 2.005 -1.710; H 0.104 2.243 -2.283", "notes_on_the_results": {"doubts": ["The double hybrid lies 0.73 eV outside the other functionals' range for the vertical ionisation energy. Either side may be wrong, as where one determinant describes a species badly.", "In B2GP-PLYP-D3(BJ) and CCSD(T), CuCl(thf)⁺ at the neutral's structure slid away from the electronic state that it started in."]}, "run_times": ["ωB97X-D3(BJ) relaxations of a neutral species, with its vibrations, and its single points in four functionals and with spin–orbit coupling, and its ions at that structure, its Hartree–Fock orbitals and its dipole in small fields, in PySCF (15 atoms): 849 s on 8 vCPUs (AMD EPYC).", "ωB97X-D3(BJ) single points of a neutral and its cation, with the neutral's Hartree–Fock orbitals and G0W0 levels, in PySCF (15 atoms): 324 s on 8 vCPUs (AMD EPYC)."]}